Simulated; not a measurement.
{"formula": "Sr3CrN3", "space_group": "P6_3/m", "property": "Seebeck coefficient against doping and temperature", "of": {"carriers": "holes"}, "method": {"name": "Boltzmann equation at a constant relaxation time, on HSE06's bands with spin–orbit coupling, as our own script fitted them to its levels and r²SCAN's", "program": "The DFT code and BoltzTraP2 26.3.1", "known_error": "In our tests on five undoped semimetals at 300 K, it had the wrong sign in two, and missed the measured coefficients by 8 to 79 μV/K, while it gave another, Fe₂VAl, a false gap of about 1 eV. In later tests with the DFT code on ScAs and WSi₂, whose bands overlap by over 1 eV, it had the right signs, and missed their small coefficients by up to 7 μV/K. Our only test on a doped crystal whose bands overlap by over 0.1 eV in r²SCAN was Cu₃SbSe₄, which is really a semiconductor, and there it missed measured coefficients by up to 370 μV/K."}, "notes": ["BoltzTraP2 interpolated the bands from 464 k-points that symmetry leaves distinct, and misses further points near the edges by about 6 meV.", "Each mass is that of one parabolic band with as many holes and the same conductivity or Seebeck coefficient. Those are of the holes alone, and count the undoped crystal's own among them. The Seebeck mass is null where no such band was found.", "While one sign of carrier conducts, the coefficient depends on how the relaxation time changes with energy, and not on its length. The second set of values has scattering in proportion to the density of states, which in doped crystals missed measurements by more, nearly always falling short, and sometimes had the wrong sign. Among undoped semimetals it had the measured sign in CoSi, NbP, NbAs, TaAs and ScAs, but on r²SCAN's bands not in Fe₂VAl.", "Doping only moves the Fermi level in the static crystal's bands, which is crude at 10²¹ per cm³. Phonon drag and polarons are left out, and whether the crystal can be so doped or so heated isn't calculated."], "caution": "Some of these results are doubtful; see the notes after them.", "values": {"net_doping_per_cm3": [1e+18, 1e+19, 1e+20, 1e+21], "seebeck_coefficient_microvolt_per_K": {"300 K": [-6, -6, -7, 1], "600 K": [-10, -10, -9, -5], "900 K": [-12, -12, -12, -11]}, "seebeck_coefficient_with_scattering_by_density_of_states_microvolt_per_K": {"300 K": [-8, -8, -9, 3], "600 K": [-18, -18, -16, -10], "900 K": [-20, -20, -20, -20]}, "seebeck_coefficient_by_axis_microvolt_per_K": {"a": {"300 K": [-13, -13, -13, -9], "600 K": [-25, -25, -25, -19], "900 K": [-37, -37, -37, -30]}, "c": {"300 K": [-6, -6, -7, 2], "600 K": [-9, -9, -8, -4], "900 K": [-10, -10, -10, -9]}}, "conductivity_over_relaxation_time_1e18_per_ohm_m_s": {"300 K": [44, 44, 43, 41], "600 K": [44, 44, 44, 41], "900 K": [45, 45, 44, 40]}, "conductivity_over_relaxation_time_by_axis_1e18_per_ohm_m_s": {"a": {"300 K": [5.0, 5.0, 4.9, 3.6], "600 K": [5.1, 5.1, 4.9, 3.6], "900 K": [5.2, 5.2, 5.0, 3.7]}, "c": {"300 K": [120, 120, 120, 120], "600 K": [120, 120, 120, 110], "900 K": [120, 120, 120, 110]}}, "undoped_seebeck_coefficient_microvolt_per_K": {"300 K": -6, "600 K": -10, "900 K": -12}, "undoped_seebeck_coefficient_with_scattering_by_density_of_states_microvolt_per_K": {"300 K": -8, "600 K": -18, "900 K": -20}, "undoped_seebeck_coefficient_by_axis_microvolt_per_K": {"a": {"300 K": -13, "600 K": -25, "900 K": -37}, "c": {"300 K": -6, "600 K": -9, "900 K": -10}}, "undoped_conductivity_over_relaxation_time_1e18_per_ohm_m_s": {"300 K": 44, "600 K": 44, "900 K": 45}, "undoped_conductivity_over_relaxation_time_by_axis_1e18_per_ohm_m_s": {"a": {"300 K": 5.0, "600 K": 5.1, "900 K": 5.2}, "c": {"300 K": 120, "600 K": 120, "900 K": 120}}, "undoped_carriers_of_each_sign_per_cm3": {"300 K": 1.8e+20, "600 K": 2.3e+20, "900 K": 3e+20}, "fermi_level_below_the_valence_band_top_eV": {"300 K": [0.37, 0.37, 0.39, 0.58], "600 K": [0.37, 0.37, 0.39, 0.58], "900 K": [0.37, 0.37, 0.39, 0.58]}, "conductivity_mass_in_electron_masses": {"300 K": [0.26, 0.26, 0.27, 0.69], "600 K": [0.31, 0.31, 0.33, 0.72], "900 K": [0.38, 0.38, 0.41, 0.78]}, "seebeck_mass_in_electron_masses": {"300 K": [0.59, 0.6, 0.7, null], "600 K": [0.52, 0.52, 0.53, 0.087], "900 K": [0.45, 0.45, 0.45, 0.17]}, "doping_at_that_power_factor_per_cm3": {"300 K": 4e+20}, "seebeck_coefficient_at_that_power_factor_microvolt_per_K": {"300 K": 1}, "overlap_of_these_bands_eV": 0.45}, "structure": {"cell": {"a": 7.787, "c": 5.211}, "sites": [["Sr", "6h", 0.3569, 0.0832, 0.25], ["Cr", "2c", "1/3", "2/3", 0.25], ["N", "6h", 0.1224, 0.684, 0.25]], "relaxed_in": "r²SCAN", "starting_structure": "a calculated one from the Materials Project"}, "ground_state": {"method": "r²SCAN", "program": "dft", "energy_above_hull_meV_per_atom": 0, "magnetic_order": "none"}, "notes_on_the_results": {"notes": ["The bands are r²SCAN's, corrected by a fit to HSE06's own levels at 63 k-points. Near the edges the fit misses a point that is left out of it by about 18 meV, on average.", "The bands have an overlap of 0.45 eV, against an overlap of 0.49 eV in r²SCAN with spin–orbit coupling. A narrow gap or an overlap can change much with the method, and these results with it.", "Within 0.3 eV of their top, the valence bands have maxima at A (one valley). Valleys with a barrier of under 15 meV between them count as one.", "If the real crystal has a gap, even HSE06 may leave it too narrow or closed, since the structure was relaxed without one, which can move the bonds that set it.", "The undoped crystal's own electrons and holes change the coefficient by 10 μV/K or more up to 10²⁰ per cm³ at 300 K, up to 10²¹ at 600 K and up to 10²¹ at 900 K, and the second set's often at heavier doping and lower temperature too. Those values, of which some even have their sign reversed, hang on the overlap, and on giving electrons and holes the same relaxation time.", "The undoped values hang on the overlap, and the coefficient above all on the assumption that electrons and holes have the same relaxation time.", "The values without an axis are for grains of all orientations side by side. It can conduct under 5% as well in the plane of a and b as it does at best, so the coefficient there is of little use, and a few carriers of the other sign can set it.", "The highest power factor is sought among the dopings of 10¹⁷ to 10²¹ per cm³ that give the coefficient the carriers' own sign, and leave the Fermi level within 0.5 eV of the overlap. At 600 and 900 K there is no such doping. At 300 K its coefficient is under 100 μV/K in size, so the carriers' own conduction of heat would leave a poor thermoelectric.", "The remaining notes are on the crystal's structure and ground state.", "The ground state's bands, in r²SCAN, touch or overlap only slightly, and that functional can close a real gap."]}, "run_times": {"this_property": ["r²SCAN+SOC single point with band energies, 10 runs (14 atoms, 216 k-points): from 19 s (bands at 9 k-points) to 88 s (bands at 85 k-points) on 16 vCPUs, summing to 6.8 min.", "Gaussian-process model of a hybrid's correction to the bands, 5 runs: 1 to 3 s each on 4 vCPUs (Intel Xeon), summing to 10 s.", "HSE06+SOC single point with band energies, 5 runs (14 atoms, 36 k-points, light settings): from 8.9 min (bands at 9 k-points) to 11 min (bands at 12 k-points) on 32 vCPUs (AMD EPYC), summing to 48 min.", "BoltzTraP2, band interpolation and Boltzmann transport (14 atoms, 12 bands, 464 irreducible k-points): 14 s on 4 vCPUs (Intel Xeon).", "BoltzTraP2, band interpolation and search for valleys (14 atoms, 12 bands, 464 irreducible k-points): 11 s on 4 vCPUs (Intel Xeon).", "Together these used 27 vCPU-hours."]}}